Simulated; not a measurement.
{"formula": "Sr2Pt2Cd", "space_group": "Immm", "property": "plasma frequency and Fermi velocity", "method": {"name": "r²SCAN", "program": "The DFT code and BoltzTraP2 26.3.1", "known_error": "In our tests on 28 metals, its plasma frequencies missed the measured ones by 13% in the median and were mostly too high, most of all in the magnets Fe and FeSn, at 1.7 and 2.6 times the measured."}, "notes": ["BoltzTraP2 interpolated the bands from 677 irreducible k-points. The sums over the Fermi surface are at 300 K, without spin–orbit coupling. The plasma frequency is Drude's, unscreened. All electrons are taken to have one mean free path λ, which isn't calculated. Correlations that make electrons heavier are left out."], "structure": {"cell": {"a": 4.552, "b": 5.966, "c": 9.168}, "sites": [["Sr", "4i", 0, 0, 0.2996], ["Pt", "4g", 0, 0.2726, 0], ["Cd", "2b", 0, 0.5, 0.5]], "relaxed_in": "r²SCAN", "starting_structure": "a measured one from the Crystallography Open Database"}, "values": {"plasma_frequency_eV": 4.66, "rms_fermi_velocity_1e5_m_per_s": 6.82, "resistivity_times_mean_free_path_1e-16_ohm_m2": 16.3, "lowest_plasma_frequency_eV": 3.71, "highest_plasma_frequency_eV": 5.11, "resistivity_times_mean_free_path_along_best_axis_1e-16_ohm_m2": 13.4, "resistivity_times_mean_free_path_along_worst_axis_1e-16_ohm_m2": 24.5}, "ground_state": {"method": "r²SCAN", "program": "dft", "energy_above_hull_meV_per_atom": 1, "magnetic_order": "none"}, "notes_on_the_results": {"notes": ["The plasma frequency is 5.11 eV along a, 5.03 along b and 3.71 along c, with a root mean square of 4.66. On their own k-mesh, these sums have 0.45 states per eV and atom at the Fermi level.", "The resistivity times λ is 13.4 × 10⁻¹⁶ Ω m² along a, 14.6 along b and 24.5 along c, with a harmonic mean of 16.3."]}, "run_times": {"this_property": ["r²SCAN single point with band energies, 2 runs (5 atoms, 432 k-points): 11 s (bands at 102 k-points) and 16 s (bands at 250 k-points) on 4 vCPUs (AMD EPYC).", "r²SCAN single point with band energies, 3 runs (5 atoms, 432 k-points): from 9 s (bands at 320 k-points) to 10 s (bands at 677 k-points) on 16 vCPUs (AMD EPYC), summing to 28 s.", "BoltzTraP2, band interpolation and Boltzmann transport, 3 runs (5 atoms, 4 bands): from 7 s (677 irreducible k-points) to 12 s (250 irreducible k-points) on 4 vCPUs (AMD EPYC), summing to 30 s.", "Together these used 11 vCPU-minutes."]}}